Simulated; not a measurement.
{"formula": "Ba4Nd2Cu2O9", "space_group": "P-4n2", "property": "band gap", "method": {"name": "HSE06, without phonons or spin–orbit coupling", "program": "our DFT code", "known_error": "In our tests on nine magnetic oxides of copper, HSE06's gap was always wider than the measured one, by 1.4 eV on average."}, "notes": ["Whether the gap is direct is judged in the zone of the magnetic cell, which is twice as large as the crystal's primitive cell and folds its bands.", "Real 4f levels can lie within the gap, and absorb light below it.", "Excitations within a partly filled d shell can absorb light far below this gap.", "The remaining notes are on the crystal's structure and ground state.", "Nd is calculated as trivalent, with its 4f electrons held in the core, so their moment and levels are left out. Its PAW file is pslibrary's, regenerated with an added f projector that was set by agreement with VASP.", "r²SCAN can choose the wrong magnetic order, or give one to a crystal that really has none."], "values": {"band_gap_eV": 3.61, "gap_type": "direct", "least_direct_gap_eV": 3.61, "sizes_of_the_largest_moments_within_atomic_spheres_μB": {"Cu": 0.66}}, "structure": {"cell": {"a": 11.981, "c": 3.869}, "sites": [["Ba", "8i", 0.1126, 0.1706, 0.7572], ["Nd", "4f", 0.3892, 0.1108, 0.25], ["Cu", "4f", 0.1012, 0.3988, 0.25], ["O", "2a", 0, 0, 0], ["O", "4f", 0.2539, 0.2461, 0.25], ["O", "4g", 0.4065, 0.9065, 0.25], ["O", "8i", 0.0231, 0.7107, 0.2505]], "relaxed_in": "r²SCAN", "starting_structure": "a measured one from the Crystallography Open Database"}, "ground_state": {"method": "r²SCAN", "program": "our DFT code", "energy_above_hull_meV_per_atom": 0, "band_gap_eV": 1.34, "magnetic_order_without_4f_moments": "antiferromagnetic"}, "run_times": {"this_property": ["Our DFT code, HSE06 single point with band energies (68 atoms, 3 k-points, bands at 4 k-points, spin-polarised): 17 min on 32 vCPUs (AMD EPYC)."]}}